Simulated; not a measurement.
{"formula": "GdIn3", "space_group": "Pm-3m", "property": "relaxed structure and ground state", "method": {"name": "PBEsol", "program": "VASP 6.6.1", "in_general": "The crystal is relaxed with density functional theory in VASP, a plane-wave PAW code, using PBEsol, a GGA functional, with spin. DFT starts from a learned potential's guess (PET-MAD or PET-OMat) where that lies near the starting structure, and from the starting structure too where the guess goes far. A few collinear magnetic orders are tried wherever a moment survives, and the relaxation keeps the starting symmetry unless such an order lowers it. All this is at 0 K, for perfectly ordered crystals, without zero-point energy, spin–orbit coupling, a Hubbard U or long-range dispersion forces. VASP gives the energies, forces and stresses, and our own optimiser moves the atoms and the cell, with the stress corrected for the finite cutoff."}, "structure": {"cell": {"a": 4.581}, "sites": [["Gd", "1a", 0, 0, 0], ["In", "3c", 0, 0.5, 0.5]], "relaxed_in": "PBEsol", "starting_structure": "a calculated one from the Materials Project", "before_relaxation": {"space_group": "Pm-3m", "cell": {"a": 4.639}, "sites": [["Gd", "1a", 0, 0, 0], ["In", "3c", 0, 0.5, 0.5]]}}, "values": {"volume_Å3_per_atom": 24.03, "density_g_per_cm3": 8.67, "formation_energy_eV_per_atom": -0.498, "band_gap_eV": 0.0, "magnetic_order": "antiferromagnetic", "net_spin_moment_μB_per_formula_unit": 0.0, "largest_atomic_spin_moment_μB": 7.0}, "notes_on_the_results": {"notes": ["Relaxed GdIn₃: space group Pm-3m, 4 atoms in the primitive cell, 24.03 Å³ per atom, 8.67 g/cm³", "Neighbours: Gd has 12 In at 3.24 Å [cuboctahedron]. In has 4 Gd at 3.24 Å and 8 In at 3.24 Å [cuboctahedron].", "Formation energy: −0.498 eV per atom, from hcp Gd (space group P6_3/mmc, antiferromagnetic in PBEsol, unlike the real metal) and tetragonal In (space group I4/mmm).", "Magnetism: antiferromagnetic, with no net moment. Spins are opposed in 1/3 of the Gd–Gd pairs at 4.58 Å and in 2/3 at 6.48 Å. The spins form alternating (100) layers, 4.6 Å apart. The moments within atomic spheres, whose radii are about 0.4 of each atom's shortest bond and so grow with it, are Gd ±7.00 μB.", "This is the lowest state found from four collinear starts. On the structure relaxed from parallel spins, rougher runs with fewer k-points give the states these energies in meV per Gd, by the share of Gd–Gd pairs that are opposed: this order (1/3 at 4.58 Å), −18.4; 2/3 at 4.58 Å, −17.7; all at 4.58 Å, −2.3; parallel, 0. With the full k-points, and relaxed only where that promised a gain, this state lies 12.7 meV per Gd below parallel spins. Relaxing this order promised next to no gain, so its structure is the one to which the parallel start relaxed.", "Band gap (PBEsol): none, so it is a metal. The density of states at the Fermi level, averaged over about 0.1 eV, is 0.55 per eV per atom."]}, "run_times": {"this_calculation": ["VASP, PBEsol single point, 6 runs (spin-polarised): from 24 s (4 atoms, 54 k-points, light settings) to 8.4 min (8 atoms, 864 k-points) on 16 vCPUs, summing to 14 min.", "The learned potential PET-OMat, finite-difference Hessian to precondition DFT's relaxation, 3 runs (4 atoms): 7 to 8 s each on 4 vCPUs (AMD EPYC), summing to 22 s.", "VASP, PBEsol relaxation, 3 runs (4 atoms, spin-polarised, 3 steps): from 2.1 min (256 k-points) to 5.0 min (12×12×12 k-mesh) on 16 vCPUs, summing to 11 min.", "VASP, PBEsol single point with band energies (8 atoms, 864 k-points, bands at 65 k-points, spin-polarised): 11 min on 16 vCPUs (Intel Xeon).", "Together these used 9.5 vCPU-hours."]}}